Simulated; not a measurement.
{"step": "Rh(cyclo[CH2CHCHCHCHCH])(EtCp)* → Rh(EtCp)* + cyclo[CH2CHCHCHCHCH]*", "abbreviations": {"EtCp": "ethylcyclopentadienyl, C7H9"}, "face": "Rh(100)", "about": "Part of a network of reactions for the thermal atomic layer deposition of Rh on itself. The slab was cut from the crystal at rev-vdW-DF2's lattice (a = 3.811 Å), and is 7.6 Å thick, with its lowest 60% of atoms held. In rev-vdW-DF2 its surface energy is 14% above that of the lowest face that was tried, (111). In rev-vdW-DF2's tests of this slab with Cl, CO and an adatom, a finer k-mesh than the energies' moved an energy of adsorption by up to 0.01 eV (0.6%), a wider cell (where the site was the same) by 0.007 eV (0.4%), and more held layers by 0.02 eV (1.1%), where the percentages are of those energies' mean size.", "method": "Plane-wave PAW DFT in our DFT code. rev-vdW-DF2 made the structures and vibrations, from starts that learned potentials proposed, and r²SCAN+rVV10, optB88-vdW and RPBE are single points on those structures. optB88-vdW is close kin to rev-vdW-DF2, so their agreement shows little, and RPBE has no dispersion, so it binds large fragments too weakly. A star marks what is adsorbed. Each fragment is alone in its cell on a clean face, where a film that grows is crowded and rough. Energies are electronic, with no zero-point energy unless they say so. The slab is Rh125, with its lowest 75 atoms held, in a cell of 1.82 nm² by 25 Å, with a dipole correction. Its k-mesh is 2×2 shifted for structures and 3×3 shifted for energies, which are extrapolated from a Gaussian smearing of 0.2 eV. Each energy had a search for lower electronic states. rev-vdW-DF2's also tested for a magnet, and the other methods have spin only where it found one. Wavenumbers are with the slab held still, so by the reduced mass the stretch of a bond to one of its atoms is too low, by up to about half where that atom is much the lighter. Reactants and products are each at their lowest found, and apart, from runs that aren't among those timed here. Atoms count as bonded within 1.22 times the sum of their covalent radii plus 0.1 Å, and hollows of different stacking aren't told apart.", "search": "The learned potential PET-MAD began 32 scans, and refined the lowest, which it also tried at 24 other places. Another learned potential climbed from 32 copies of the lowest tops. A second search began from a low pose of Rh(cyclo[CH2CHCHCHCHCH])(EtCp)* that DFT had relaxed. DFT tried 2 of the lowest paths, and a lower one may exist. Moves between sites and conformers are taken to be faster than the step. One calculator jumped between all these structures, which is the likely cause of any warning on its trajectory's energy.", "known_errors": ["Against 15 barriers of small molecules on Ru, Rh, Ir and NiAl, derived from measurements (three are those of functionals that match molecular beams, one of them RPBE), the mean absolute error was 0.41 eV (46% of the mean size) in rev-vdW-DF2, 0.50 (55%) in r²SCAN+rVV10, 0.35 (39%) in optB88-vdW and 0.16 (18%) in RPBE. On average rev-vdW-DF2 put the 7 from the gas 0.56 eV (77%) too low, the 5 splittings on the surface 0.29 eV (31%) too low and the 3 recombinations 0.28 eV (22%) too high. In rev-vdW-DF2, 29 differences between them of over 0.2 eV (0.87 on average) were 58% off, and 86% had the right sign. So rev-vdW-DF2 missed our pass mark (0.2 eV and 25%, with differences under 50% off and 85% right in sign). RPBE met it. Trends between faces are barely tested. No measured case had a halogen, a precursor or a large ligand, or was on Mo or a silicide.", "In all 26 whole reactions that were checked against tabulated enthalpies (of metal halides, carbonyls and RuO₄), all four methods put the way from the gaseous precursor to the film too far uphill, by a mean 1.6 to 1.9 eV a molecule (47% to 57% of the mean size). Their spread doesn't show this error, and how it's shared among the steps is unknown.", "A random 162 steps were searched again on PET-MAD alone, about three times as hard and from another seed. In rev-vdW-DF2 its top was over 0.1 eV lower (about 14% of a typical barrier) in 24, and that much higher in 11. Only 10 of the lower ones were converged saddles that lead to the products, and those were at most 0.5 eV lower.", "As a test of the program alone, VASP made r²SCAN+rVV10 single points on the same structures for 1099 steps of smaller fragments without spin. Its barriers differed from our DFT code's by a mean 0.004 eV (0.6% of their mean size), and by at most 0.03."], "outcome": "The top is a saddle that was converged on DFT's forces, with a negative curvature along its mode. DFT relaxations from its two sides gave the structures before and after it. Those could stop at 0.05 eV/Å, so either may be a shelf and no true minimum.", "top_above_the_reactants_eV": {"r²SCAN+rVV10": 0.89, "optB88-vdW": 0.76, "RPBE": 0.77}, "reaction_energy_eV": {"rev-vdW-DF2": 0.16, "r²SCAN+rVV10": 0.3, "optB88-vdW": 0.0, "RPBE": -0.71, "range": "1.01 eV, 345% of their mean size (0.30 eV without RPBE)", "signs": "differ, but only by RPBE's"}, "rates": {"about": "By transition-state theory, at kT/h over the highest in free energy of the top and the two sides, with no tunnelling, diffusion or count of equivalent paths. Where two fragments meet, a constant is per site, and is to be multiplied by both coverages. The adsorbate's atoms vibrate harmonically on a rigid slab, with imaginary modes and those under 50 cm⁻¹ raised to that, which understates the entropy of what is loosely bound.", "°C": [200, 300, 400], "forward": {"rev-vdW-DF2_zero_point_change_to_the_top_eV": 0.01, "rev-vdW-DF2_prefactor_over_the_top_at_300_°C_per_s": "4.6e+12", "log10_rate_constant_per_s": {"rev-vdW-DF2": [3.6, 5.2, 6.4], "r²SCAN+rVV10": [3.0, 4.7, 5.9], "optB88-vdW": [4.4, 5.9, 6.9], "RPBE": [4.3, 5.8, 6.9], "range": [1.4, 1.2, 1.0], "range_without_RPBE": [1.4, 1.2, 1.0]}}, "backward": {"rev-vdW-DF2_zero_point_change_to_the_top_eV": -0.12, "rev-vdW-DF2_prefactor_over_the_top_at_300_°C_per_s": "3.0e+11", "log10_rate_constant_per_s": {"rev-vdW-DF2": [5.6, 6.6, 7.4], "r²SCAN+rVV10": [6.5, 7.3, 8.0], "optB88-vdW": [4.7, 5.9, 6.8], "RPBE": [-2.9, -0.4, 1.4], "range": [9.4, 7.7, 6.6], "range_without_RPBE": [1.8, 1.4, 1.2]}}}, "in_rev-vdW-DF2": {"apart": {"Rh(cyclo[CH2CHCHCHCHCH])(EtCp)*": "Rh to 4 Rh; C to 1 Rh (×10)", "Rh(EtCp)*": "Rh to 4 Rh", "cyclo[CH2CHCHCHCHCH]*": "C to 2 Rh; C to 1 Rh (×4)"}, "along_the_path": {"before": {"eV_against_the_top_on_the_structures_mesh": -0.31, "parting_Rh1–C27_Å": 2.47, "bonded": "Rh to 4 Rh; C to 1 Rh (×9)"}, "top": {"eV_against_the_top_on_the_structures_mesh": 0.0, "parting_Rh1–C27_Å": 3.11, "bonded": "Rh to 4 Rh; C to 1 Rh (×9)"}, "after": {"eV_against_the_top_on_the_structures_mesh": -0.09, "parting_Rh1–C27_Å": 3.54, "bonded": "Rh to 4 Rh; C to 1 Rh (×9)"}}, "at_the_top": {"bonds_to_the_slab_Å": {"Rh1–Rh(s)": [2.48, 2.52, 2.58, 2.61], "C9–Rh(s)": [2.31], "C10–Rh(s)": [2.1], "C12–Rh(s)": [2.1], "C14–Rh(s)": [2.25], "C18–Rh(s)": [2.18], "C20–Rh(s)": [2.2], "C22–Rh(s)": [2.13], "C27–Rh(s)": [2.41], "C29–Rh(s)": [2.15]}, "own_bonds_Å": {"C2–C6": 1.53, "C6–C9": 1.52, "C9–C10": 1.48, "C10–C12": 1.48, "C12–C14": 1.48, "Rh1–C16": 2.02, "C9–C16": 1.48, "C14–C16": 1.48, "C18–C20": 1.43, "C20–C22": 1.46, "C22–C24": 1.51, "C24–C27": 1.53, "C18–C29": 1.46, "C27–C29": 1.44}, "bader_charge_e": -0.39, "bader_charges_e": {"Rh1": 0.09, "C2": 0.01, "C6": 0.06, "C9": -0.07, "C10": -0.1, "C12": -0.1, "C14": -0.09, "C16": -0.11, "C18": -0.09, "C20": -0.08, "C22": -0.08, "C24": 0.04, "C27": -0.12, "C29": -0.08}, "work_function_eV": {"clean": 5.37, "with_it": 4.33}, "d_band_centre_of_the_bonded_atoms_when_clean_eV": -1.69, "largest_move_of_a_slab_atom_Å": 0.24, "wavenumbers_cm-1": "70i 61 82 99 100 109 118 125 144 157 181 219 228 243 302 307 333 342 374 385 468 473 495 519 532 567 585 617 725 742 746 747 766 766 792 806 816 853 854 866 882 901 912 917 931 946 952 991 1001 1024 1035 1047 1092 1095 1112 1132 1139 1203 1222 1240 1247 1259 1285 1300 1315 1326 1348 1354 1367 1387 1400 1409 1424 1432 2785 2826 2851 2864 2889 2897 2960 2969 2974 2983 3000 3002 3017 3023 3047 3048", "structure_Å": "Rh1 0.00 0.00 1.69; C2 2.96 1.00 3.36; H3 2.20 0.40 3.88; H4 3.86 1.01 3.99; H5 3.21 0.48 2.42; C6 2.48 2.42 3.09; H7 3.27 2.99 2.57; H8 2.31 2.94 4.06; C9 1.19 2.56 2.30; C10 0.72 3.94 2.00; H11 1.24 4.78 2.48; C12 -0.76 3.93 1.99; H13 -1.31 4.76 2.47; C14 -1.20 2.54 2.22; H15 -2.17 2.36 2.68; C16 -0.01 1.77 2.66; H17 -0.04 1.27 3.65; C18 -3.53 -4.21 2.18; H19 -3.88 -5.18 2.52; C20 -4.45 -3.11 2.13; H21 -5.49 -3.30 2.40; C22 -3.97 -1.73 2.13; H23 -4.69 -1.01 2.56; C24 -2.57 -1.58 2.69; H25 -2.62 -1.74 3.80; H26 -2.20 -0.55 2.56; C27 -1.60 -2.63 2.16; H28 -0.57 -2.52 2.51; C29 -2.09 -3.98 2.14; H30 -1.44 -4.79 2.51; Rh(s) -1.45 -1.22 0.03; Rh(s) -1.44 1.58 0.20; Rh(s) 1.37 -1.21 0.00; Rh(s) 1.37 1.61 0.20; Rh(s) 1.28 4.24 0.00; Rh(s) -1.39 4.22 0.00; Rh(s) -4.16 -3.92 0.11; Rh(s) -4.11 -1.21 0.07; Rh(s) -1.42 -3.88 0.10"}}, "notes": ["Whatever has over nine atoms other than H is in a wider cell than the rest. Each energy is taken against its own cell's clean slab."], "doubts": ["Some of these results are doubtful; see the notes after them."], "notes_on_the_results": {"doubts": ["Rh(cyclo[CH2CHCHCHCHCH])(EtCp)* has a ring that lies on the slab, and holds its Rh by only one carbon, so it's well on the way to splitting."]}, "run_times": ["a search for a fragment's poses with the learned potential PET-MAD (155 atoms): 2,139 s on 16 vCPUs (AMD EPYC).", "a search for a step's saddles with the learned potential PET-MAD, 2 runs (155 atoms): 3,353 to 5,678 s each on 16 vCPUs (AMD EPYC, Intel Xeon).", "rev-vdW-DF2 search for a saddle and its ends in our DFT code, with the learned potential PET-MAD choosing the steps, 2 runs (155 atoms): 2,948 to 9,427 s each on 16 vCPUs (Intel Xeon).", "rev-vdW-DF2 relaxation of a slab in our DFT code (125 atoms): 209 s on 16 vCPUs (Intel Xeon).", "a run of our DFT code that needed more memory, 2 runs (125 to 155 atoms): 357 to 912 s each on 16 vCPUs (AMD EPYC, Intel Xeon).", "rev-vdW-DF2 single point on a slab in our DFT code, with a search for lower electronic states, 2 runs (125 to 155 atoms): 428 to 1,073 s each on 32 vCPUs (AMD EPYC, Intel Xeon).", "r²SCAN+rVV10 single point on a slab in our DFT code, with a search for lower electronic states, 2 runs (125 to 155 atoms): 561 to 716 s each on 16 vCPUs (Intel Xeon).", "optB88-vdW single point on a slab in our DFT code, with a search for lower electronic states, 2 runs (125 to 155 atoms): 151 to 217 s each on 16 vCPUs (AMD EPYC).", "RPBE single point on a slab in our DFT code, with a search for lower electronic states, 2 runs (125 to 155 atoms): 224 to 285 s each on 16 vCPUs (Intel Xeon).", "rev-vdW-DF2 single point on a slab in our DFT code, with a search for lower electronic states (125 atoms): 210 s on 16 vCPUs (Intel Xeon).", "searches for saddles and their ends with a learned potential, and not DFT (155 atoms): 39 s on one shared H100.", "rev-vdW-DF2 force constants of an adsorbate by finite differences in our DFT code, 5 runs (155 atoms): 1,544 to 4,285 s each on 16 vCPUs (AMD EPYC, Intel Xeon)."]}